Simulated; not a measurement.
{"formula": "Au5Sb", "space_group": "P-62m", "property": "Mössbauer parameters", "of": {"nucleus": "121Sb"}, "method": {"name": "r²SCAN", "program": "dft", "known_error": "In our tests its isomer shifts missed 16 measured ones by 0.5 mm/s on average, and its quadrupole couplings missed 83 measured ones of various elements, three of them Sb's, by 10% in the median."}, "notes": ["The parameters are for atoms at rest. Velocities are for the γ ray of 37.13 keV. The coupling is eQVzz, for the ground level's tabulated quadrupole moment Q of −543 mb (Stone, IAEA, INDC(NDS)-0833, 2021).", "The isomer shift is against InSb, from the density at the nucleus by a straight line that is fitted to the measured shifts of 16 sites. In our tests that line put InSb itself at +0.47 mm/s, and not at zero. How well it ranks similar crystals hasn't been tested.", "Spin–orbit coupling is left out, which can move the gradients at and beside Au and Sb. In our tests it moved some heavy elements' by next to nothing, and Bi's in Bi₂Se₃ by over half."], "values": {"sites": {"Sb": {"isomer_shift_mm_per_s": -3.84, "quadrupole_coupling_mm_per_s": 2.24, "Vzz_1e21_V_per_m2": -5.11, "asymmetry": 0, "Vzz_axis": "along c"}}}, "structure": {"cell": {"a": 5.267, "c": 4.686}, "sites": [["Au", "2c", "1/3", "2/3", 0], ["Au", "3g", 0.3455, 0, 0.5], ["Sb", "1a", 0, 0, 0]], "relaxed_in": "r²SCAN", "starting_structure": "a calculated one from the Alexandria database"}, "ground_state": {"method": "r²SCAN", "program": "dft", "energy_above_hull_meV_per_atom": 83, "magnetic_order": "none"}, "notes_on_the_results": {"notes": ["By Löwdin's projections, Sb's valence shell holds 1.89 s and 3.48 p electrons, of which the p orbital along the axis of Vzz holds 1.19 electrons, and the two across it 1.14 each on average. These counts move charge from anions to cations, so they compare only between sites with like neighbours, and to about 0.03 electron. In our tests an imbalance of under 0.2 electron followed the gradient poorly. In a few test crystals an s electron was worth about −19 mm/s of shift, and a p electron +1."]}, "run_times": {"this_property": ["r²SCAN single point with electric field gradients (6 atoms, 4,608 k-points): 18 s on 16 vCPUs (AMD EPYC).", "r²SCAN single point with electric field gradients (6 atoms, 2,016 k-points): 26 s on 4 vCPUs (AMD EPYC).", "r²SCAN single point (6 atoms, 1,100 k-points): 24 s on 4 vCPUs (AMD EPYC).", "Together these used 8.1 vCPU-minutes."]}}